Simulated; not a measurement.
{"formula": "Al2(HPO3)3", "space_group": "P6_3/m", "property": "band gap", "method": {"name": "HSE06, without phonons or spin–orbit coupling, but for the values that name the coupling", "program": "dft"}, "values": {"band_gap_eV": 8.33, "gap_type": "indirect", "valence_top_at": "M", "conduction_bottom_at": "Γ", "least_direct_gap_eV": 8.36, "least_direct_gap_at": "Γ", "band_gap_with_spin_orbit_eV": 8.33}, "structure": {"cell": {"a": 7.879, "c": 7.105}, "sites": [["Al", "4f", "1/3", "2/3", 0.0555], ["H", "6h", 0.0151, 0.1764, 0.25], ["P", "6h", 0.3612, 0.0495, 0.25], ["O", "6h", 0.1368, 0.5175, 0.25], ["O", "12i", 0.1654, 0.7216, 0.571]], "relaxed_in": "r²SCAN", "starting_structure": "a calculated one from the Open Quantum Materials Database"}, "ground_state": {"method": "r²SCAN", "program": "dft", "energy_above_hull_meV_per_atom": 0, "band_gap_eV": 7.27, "magnetic_order": "none"}, "notes_on_the_results": {"notes": ["Spin–orbit coupling doesn't change the gap in r²SCAN on this structure, and so is taken not to change HSE06's."], "on_the_method": {"known_error": "In our tests on 19 crystals other than halides to which it gave over 6 eV, HSE06 missed the measured gap, mostly an edge of absorption, by 0.65 eV on average, and was usually too narrow."}}, "run_times": {"this_property": ["HSE06 single point with band energies (34 atoms, 3×3×3 k-mesh, bands at 4 k-points): 33 s on 16 vCPUs (Intel Xeon).", "r²SCAN+SOC single point with band energies (34 atoms, 36 k-points, with a search for the band edges over many further k-points): 28 s on 16 vCPUs (Intel Xeon).", "Together these used 16 vCPU-minutes.", "Of these, the runs added for a study of the band edges with spin–orbit coupling (methods run: r²SCAN+SOC) used 7.5 vCPU-minutes.", "A calculation may also rest on runs that weren't added for it."]}}